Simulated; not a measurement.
{"formula": "KCuNpS3", "space_group": "Cmcm", "property": "lattice thermal conductivity", "of": {"temperature_K": 600}, "method": {"name": "the phonons' Boltzmann equation with three-phonon, four-phonon and isotope scattering but none by spins, and wave-like tunnelling between branches, on forces from r²SCAN", "program": "The DFT code, phono3py 4.13 and FourPhonon 1.3, with our own scripts for the force constants", "known_error": "In our tests near 300 K, some in PBEsol, crystals that were too anharmonic for this method or had imaginary modes came out at 0.3 to 4 times the measured value."}, "notes": ["The forces are those of the ferromagnetic state that was calculated, at 0 K. Heat that the spins carry is left out, and so is their scattering of phonons. That scattering would lower the lattice's part, above all where the spins are disordered. In our test at 300 K, MnF₂, MnO and MnTe, and NiO and Fe₂O₃ with a U, came out at 0.7 to 1.4 times their measured conductivities, but Cr₂O₃ at 3.4 times.", "An element's sites are numbered in the order in which the structure lists them.", "Np is taken as one isotope, and the defects that radioactive decay leaves in a real crystal, which lower its conductivity, are left out.", "Wavevectors q are in the reciprocal axes of the conventional cell. After ≡ comes the shortest equivalent one.", "The vibrations are calculated without spin–orbit coupling, which can shift them with such heavy atoms.", "We haven't tested the vibrations of any compound of Np, Pu, Am or Cm against measurement.", "The remaining notes are on the crystal's structure and ground state.", "A partly filled 5f shell has several states in r²SCAN, and a calculation can end in one that is up to 0.1 eV per atom above the lowest, with another gap and another ranking of the magnetic orders.", "The ground state's moments on neptunium are the spins alone, without the orbital moments that spin–orbit coupling brings. The real moments on neptunium, and their order, may be quite different, or they may vanish.", "r²SCAN puts the filled 5f levels of neptunium too high and the empty ones too low, so the real gap may be much wider than r²SCAN's.", "r²SCAN can choose the wrong magnetic order, or give one to a crystal that really has none."], "caution": "Some of these results are doubtful; see the notes after them.", "values": {"conductivity_W_per_m_K": null}, "structure": {"cell": {"a": 3.982, "b": 13.916, "c": 10.31}, "sites": [["K", "4c", 0, 0.2569, 0.25], ["Cu", "4c", 0, 0.5329, 0.25], ["Np", "4a", 0, 0, 0], ["S", "4c", 0, 0.939, 0.25], ["S", "8f", 0, 0.3768, 0.5644]], "relaxed_in": "r²SCAN", "starting_structure": "a measured one from the Crystallography Open Database"}, "ground_state": {"method": "r²SCAN", "program": "dft", "energy_above_hull_meV_per_atom": 0, "magnetic_order": "ferromagnetic", "kind_of_order_is_decided_in_this_method": false}, "notes_on_the_results": {"notes": ["The conductivity isn't settled, since in displacements as large as thermal motion's at 600 K the cubic forces are 30.4% of the harmonic ones, and we trust force constants of the lattice at rest only up to 30%. Its phonons' widths are on average 7.0% of their frequencies. The fitted force constants give no imaginary phonon.", "The solution itself came to 1.28 W/(m K), as a mean over directions. That and the figures below may be far off, and count as no values. In our tests, crystals that were too anharmonic mostly came out at 0.4 to 0.9 times their measured conductivities, but CuI at 4 times. The force constants were fitted to the forces in 110 randomly displaced supercells, with Born charges found by perturbation theory with PBEsol+U, on the crystal as relaxed in that, with a U of 4 eV on Np.", "By direction, the solution came to 2.00 W/(m K) along a, 0.35 along b and 1.49 along c.", "The heat capacity is 1.71 MJ/(m³ K). In displacements as large as classical thermal motion's, the cubic forces are 30% of the harmonic ones. The strongest bonds set that figure, which says little of a loosely held atom. Over all the modes, most of which carry little heat, the phonons' widths are on average 7.0% of their frequencies, and would be 4.3% without four-phonon scattering. Four-phonon collisions make 26% of the scattering of those that carry the heat.", "Half of the heat is carried by phonons below 45 cm⁻¹, and nine tenths below 92, in a spectrum that reaches 319 and whose widest gap runs from 146 to 205. Half is carried by free paths of over 15 nm, in modes that hold 1.1% of the heat capacity. Half is carried by phonons that are faster than 2.3 km/s, and half by those that live longer than 6.4 ps. These medians follow whichever modes still carry the heat, so more scattering can raise them. Those figures are of the mean over directions. In the worst one, half of the heat is carried by modes that hold 0.14% of the heat capacity, and the carriers' velocities have a median component that way of 1.3 km/s, and their lifetimes a median of 11 ps. In the best, those are 0.63%, 2.1 km/s and 6.5 ps.", "By frequency, in steps of 20 cm⁻¹ from zero, the shares of the heat are 10, 34, 28, 12, 9, 2 and 1%, with 4% above 140. By branch, counted from the lowest at each wavevector, the first 6 carry 16, 19, 26, 10, 13 and 1%, and the other 30 together 15%.", "These are the 8 modes with the largest shares of the heat on this mesh of 750 wavevectors, each with its number of equivalent wavevectors, its frequency, speed and lifetime, and their joint share: branch 3 at q = (1/15, 0, 0), ×2, 25 cm⁻¹, 4.3 km/s, 39 ps, 4.6%; branch 2 at q = (1/15, 0, 1/5), ×4, 25 cm⁻¹, 2.9 km/s, 22 ps, 2.1%; branch 3 at q = (0, 0, 1/5), ×2, 31 cm⁻¹, 4.4 km/s, 14 ps, 2.0%; branch 3 at q = (1/15, 1/5, 1/5), ×8, 38 cm⁻¹, 3.7 km/s, 7.1 ps, 1.9%; branch 3 at q = (0, 1/5, 1/5), ×4, 31 cm⁻¹, 4.2 km/s, 7.8 ps, 1.6%; branch 3 at q = (1/15, 0, 1/5), ×4, 37 cm⁻¹, 4.0 km/s, 8.8 ps, 1.6%; branch 2 at q = (1/15, 1/5, 0), ×4, 15 cm⁻¹, 2.5 km/s, 25 ps, 1.6%; branch 3 at q = (2/15, 1/5, 0), ×4, 49 cm⁻¹, 3.8 km/s, 12 ps, 1.5%. The modes nearest Γ also stand for the longer waves that the mesh misses, so their shares, and those of the lowest frequencies, depend on the mesh. The four-phonon rates are sampled at random, so the lifetime and share of a mode that is scattered mostly that way can be far off.", "It would be 46% higher without four-phonon scattering, the same with one isotope of each element, and 1% lower by relaxation times, which treat every collision as resisting the flow. Tunnelling between modes gives 11% of it, or 0.14 W/(m K), which is left out of the shares of the heat above. Our own correction for the longest sound waves, which phono3py's mesh samples poorly, gives 10% of the conductivity. In grains of 100 nm, whose walls scatter every phonon, it is 1.06 W/(m K), or 83% as much. That includes 0.14 W/(m K) of tunnelling, which was calculated again with the walls' scattering added to the modes' widths. Of the heat in those grains, tunnelling aside, half is carried below 49 cm⁻¹ and nine tenths below 97, and the lowest three branches carry 56%. With tunnelling, the conductivity within such a grain is 1.61 W/(m K) along a, 0.30 along b and 1.28 along c. Tunnelling isn't calculated again for the mean values without four-phonon scattering and with one isotope of each element, but is held at 0.14 W/(m K).", "By the fitted force constants, the lowest optical mode at Γ is 51 cm⁻¹, with 66% of its kinetic energy on Np, 18% on K and 16% on S (14% on S2); and the lowest mode of the waves that double the cell, at the zone-boundary point q = (1, 0, 0) ≡ (0, 1, 0), is 12 cm⁻¹, moving the atoms mostly along c, with 55% of its kinetic energy on Np, 22% on S (17% on S2) and 14% on Cu. Under 40 cm⁻¹ the fit can be off by tens of cm⁻¹, and can hide a weak instability. A mode can be low because its atoms are heavy, so these shares needn't show which atom is held most loosely.", "At 600 K its phonons are strongly damped. Heat then also shifts their frequencies, which is left out, and can change the value by a third or more.", "A separate calculation of its harmonic spectrum, by frozen waves, found no imaginary mode at its own wavevectors.", "The remaining notes are on the crystal's structure and ground state.", "The magnetic order is undecided, since the states that were compared may fill their orbitals differently.", "An earlier run with moments ended about 31 meV per atom below the ground state that is given, in a state of the electrons that the final runs didn't find again. So the crystal's energy is probably too high by about that, and the differences between its magnetic orders are in doubt."]}, "run_times": {"this_property": ["Drawing of randomly displaced supercells: 2 s on 4 vCPUs (AMD EPYC).", "r²SCAN single point, 103 runs (spin-polarised): from 1.9 min (36 atoms, 2×2×2 k-mesh) to 39 min (48 atoms, 2×2×2 k-mesh) on 16 vCPUs, summing to 20 h.", "r²SCAN single point, 19 runs (60 atoms, spin-polarised): from 8.7 min (2×2×2 k-mesh) to 81 min (8 k-points) on 32 vCPUs, summing to 9.9 h.", "r²SCAN single point, with its SCF unconverged, 10 runs (60 atoms, spin-polarised): from 11 min (8 k-points) to 42 min (24 k-points) on 16 vCPUs (AMD EPYC), summing to 2.7 h.", "PBEsol+U single point, 5 runs (12 atoms, spin-polarised): from 13 s (24 k-points, light settings) to 58 s (144 k-points) on 4 vCPUs (AMD EPYC), summing to 3.0 min.", "PBEsol+U search for the lowest filling of the orbitals, 2 runs (12 atoms, 12 k-points, spin-polarised, light settings): 16 s to 3.0 min each on 4 vCPUs (AMD EPYC).", "PBEsol+U relaxation (12 atoms, 80 k-points, spin-polarised, 7 steps): 70 s on 16 vCPUs (AMD EPYC).", "PBEsol+U single point with band energies, 2 runs (12 atoms, 144 k-points, spin-polarised): 30 s (bands at 50 k-points) and 38 s (bands at 67 k-points) on 16 vCPUs (AMD EPYC).", "PBEsol+U DFPT permittivity and Born charges with their ground state (12 atoms, 96 k-points, 96-point k-mesh for the field's response in a reduced basis, spin-polarised): 5.4 min on 16 vCPUs (AMD EPYC).", "phono3py and FourPhonon, phonon Boltzmann transport with three-phonon scattering and randomly sampled four-phonon processes, after a fit of force constants to given forces (12 atoms, 750 three-phonon q-points): 7.0 min on 16 vCPUs (Intel Xeon).", "Together these used 687 vCPU-hours."]}}